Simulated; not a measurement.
{"formula": "HfTi2Si", "space_group": "Cmcm", "property": "relaxed structure and formation energy", "method": {"name": "r²SCAN", "program": "dft", "known_error": "On alloys and other crystals with few anions or none in our tests, it missed measured formation enthalpies by 0.05 eV per atom and volumes by 1.5% on average. Its competing phases and elements may have used any of our builds. Put on one zero, their energies agreed within 0.13 meV per atom in nine of ten, but about one magnetic run in fifty ended in another state."}, "notes": ["A learned potential took the relaxation's first steps, and DFT finished it. No distortion of lower symmetry was looked for, except any that an order of spins or orbitals brings, so the crystal may be unstable against one.", "The values with spin–orbit coupling rest on a further run, with no atom moved. All the others leave it out.", "The hull is built from a list of measured and predicted phases of these elements, in the same method. Most of those were relaxed by a learned potential and then loosely by DFT, which in a few left the potential's cell as it was.", "In our tests the cohesive energies of 22 transition metals missed by 0.4 eV per atom on average, and a compound carries its elements' errors in proportion.", "The states at the Fermi level are averaged over about 0.1 eV.", "The formation energy is relative to hcp Hf, ω-Ti (lower in r²SCAN than its usual form) and diamond Si.", "Our list of phases has no other structure of this formula, so none was compared."], "structure": {"cell": {"a": 3.451, "b": 10.126, "c": 7.963}, "sites": [["Hf", "4c", 0, 0.0559, 0.25], ["Ti", "8f", 0, 0.3609, 0.0415], ["Si", "4c", 0, 0.7667, 0.25]], "relaxed_in": "r²SCAN", "before_relaxation": {"source": "a calculated one from the Alexandria database", "space_group": "Cmcm", "cell": {"a": 3.455, "b": 10.126, "c": 7.992}, "sites": [["Hf", "4c", 0, 0.0553, 0.25], ["Ti", "8f", 0, 0.3614, 0.0403], ["Si", "4c", 0, 0.7674, 0.25]]}}, "values": {"formation_energy_eV_per_atom": -0.535, "energy_above_hull_meV_per_atom": 63, "cohesive_energy_eV_per_atom": 5.64, "band_gap_eV": 0.0, "states_at_fermi_level_per_eV_per_atom": 0.85, "unenhanced_sommerfeld_coefficient_mJ_per_K2_per_mol_of_atoms": 2.01, "density_g_per_cm3": 7.22, "volume_Å3_per_atom": 17.39, "magnetic_order": "none", "formation_energy_with_spin_orbit_eV_per_atom": -0.536, "band_gap_with_spin_orbit_eV": 0.0, "states_at_fermi_level_with_spin_orbit_per_eV_per_atom": 0.86, "dimensions_of_bonding": 3, "is_polar": false, "nearest_neighbours_Å": {"Ti–Si": 2.58, "Hf–Si": 2.74}, "neighbours": {"Hf": "3 Si (2 at 2.74 and 1 at 2.93 Å), 10 Ti (4 at 3.01, 4 at 3.10 and 2 at 3.51 Å) and 2 Hf at 3.45 Å", "Ti": "3 Si (2 at 2.58 and 1 at 2.66 Å), 6 Ti (3 at 2.89 to 2.91 and 3 at 3.32 to 3.45 Å) and 5 Hf (2 at 3.01, 2 at 3.10 and 1 at 3.51 Å)", "Si": "6 Ti (4 at 2.58 and 2 at 2.66 Å) and 3 Hf (2 at 2.74 and 1 at 2.93 Å)"}, "shortest_distances_of_other_pairs_Å": {"Si–Si": 3.45}, "lowest_mixture_of_other_formulas": [{"formula": "HfTiSi", "space_group": "P-62m", "share_of_atoms": 0.75, "formation_energy_eV_per_atom": -0.798, "structure_is_from": "OQMD"}, {"formula": "Ti", "share_of_atoms": 0.25}], "energy_above_that_mixture_meV_per_atom": 63}, "notes_on_the_results": {"notes": ["No lower state came from starting with parallel or opposed spins."]}, "run_times": {"relaxation_and_ground_state": ["The learned potential PET-MAD, first guess at the structure, which DFT may not use (8 atoms): 10 s on 4 vCPUs (Intel Xeon).", "r²SCAN single point, 9 runs (8 atoms): from 10 s (324 k-points, light settings) to 28 s (324 k-points, spin-polarised, light settings) on 4 vCPUs (AMD EPYC), summing to 2.8 min.", "r²SCAN single point, 3 runs (spin-polarised, light settings): from 11 s (8 atoms, 324 k-points) to 28 s (16 atoms, 200 k-points) on 16 vCPUs (AMD EPYC), summing to 56 s.", "r²SCAN relaxation (8 atoms, 288 k-points, 7 steps): 14 s on 16 vCPUs (AMD EPYC).", "r²SCAN single point with band energies (8 atoms, 324 k-points, bands at 274 k-points): 11 s on 16 vCPUs (AMD EPYC).", "r²SCAN single point with density of states (8 atoms, 144 k-points, 1,152-point k-mesh for the density of states): 18 s on 4 vCPUs (AMD EPYC).", "r²SCAN+SOC single point with density of states (8 atoms, 144 k-points, 1,152-point k-mesh for the density of states): 21 s on 16 vCPUs (AMD EPYC).", "Together these used 40 vCPU-minutes."]}}